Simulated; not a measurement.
{"stack_from_the_bottom_up": "Al3Zr(114) | about 7.5 Cl atoms per nm² | Al3Zr(114)", "subject": "The electrical resistance and the adhesion of a join that holds foreign atoms, such as an etch, a precursor or the air leaves, as at the floor of a via in a chip's wiring.", "series": ["Conductors on both sides of about 7.5 Cl atoms per nm² (what changes is the conductor)", "About 7.5 foreign atoms per nm² between two crystals of Al3Zr(114) (what changes is their element)"], "method": {"structure": "Plane-wave PAW r²SCAN in our DFT code, at 0 K, with a smooth cutoff centred on 450 eV and no spin–orbit coupling. The slab has 173 atoms and 117 Å², with vacuum beyond it and a dipole correction. Its crystals share one plane lattice, at which each bulk was relaxed along the normal. Each lead's outer planes keep that bulk's spacing, and the upper ones move as one block. The rest was relaxed with 8 k-points in the plane and 0.2 eV of Gaussian smearing, without spin.", "search": "The learned potentials PET-MAD-XS and PET-MAD proposed forms, in 2,160 relaxations and short anneals. Those varied each crystal's translation and twin, the foreign atoms' places, those of a compound's unlike atoms, and the number of each lead's atoms at its face (by whole formula units), which come from or go to its bulk. The first, independent searches ended 0.01, 0.03, 0.03 and 0.03 J/m² over PET-MAD's lowest, and others went on from their forms, so a lower one may well exist. r²SCAN relaxed 12 forms, and the lowest that kept both leads' crystals whole is given. The faces, their orientation and the repeat were chosen, and the foreign atoms were kept at the join and from forming a gas's molecules, so their loss wasn't tried.", "resistance": "Landauer transmission at zero bias between two semi-infinite perfect crystals, from plane-wave PAW DFT in our DFT code, in r²SCAN, PBEsol and LAK (the meta-GGA of Lebeda, Aschebrock and Kümmel), all on one structure. The junction's potential comes from a slab of 301 atoms, with about 15 Å or more of each crystal, k-points that span 38 Å or more, a Gaussian smearing of 0.1 eV and no search for lower electronic states. Each crystal's potential comes from a bulk run of its own. The plane waves fade out smoothly around 360 eV in r²SCAN, 390 eV in PBEsol and 570 eV in LAK. The conductance per area, G, is averaged over the electrons' energies at 300 K, with the atoms at rest, and is summed over 52 inequivalent k-points in r²SCAN, on a fixed mesh of 10×10. With G₁ and G₂ the perfect crystals' ballistic conductances, the specific resistance is 1/G − (1/G₁ + 1/G₂)/2, a formula that takes the arriving electrons' directions to be randomised. 1 fΩ m² is 10⁻¹⁵ Ω m².", "adhesion": "The work of separation is the least that was found for a cut at the join, with the foreign atoms free to take any place on either face, so a fast crack may need more. The leads' atoms only relax after each such move, though that can rebuild a face. None comes from or goes to the bulk on parting, so the faces keep any vacancies of the join. The potentials relaxed 1,049 partings, and r²SCAN their best 6. Those came from two independent searches, whose works differed by 0.02 J/m² (4.8%). They tried other places for the foreign atoms only in cuts that ran among them or within about a plane of the nearest, though then from any depth, and only relaxed the other cuts. Each half keeps the stack's plane lattice, and was shaken and relaxed by r²SCAN, with no other search for reconstructions. The energies are single points with 16 k-points and 0.15 eV of smearing, extrapolated to none, each with a search for lower electronic states, which tries other magnetic orders in r²SCAN only. PBEsol and RPBE use r²SCAN's structures, scaled evenly to their own mean volume of the two leads."}, "checks_and_errors": {"resistance": "This method missed its lab check. On sharp joins of 27 pairs of elemental metals, the main method differed from the resistances measured in cold, mostly sputtered multilayers by a factor of 1.8 on average, with 16 too high, and several off by over threefold. A magnet counted by a quarter of the sum of its two spins' resistances. Without the 4 pairs that mix most in those samples the mean factor was 1.6. Where two pairs' measurements differ by over 75%, it ordered them rightly 83% of the time. Through a layer of h-BN it was many orders of magnitude under the one measurement, whose transferred sheet may not have been in clean contact. We found no usable measurement for a conducting liner, a residue or a compound's join. As a second code, SIESTA with TBtrans repeated 88 of our smaller junctions in PBEsol, on the same structures and by the same formula. Of those, 53 had a liner or residue, and 81 were drawn at random. It gave no result on 2 more. It hadn't finished 2 more. Our DFT code's whole resistance differed from SIESTA's by a median 1.9%, and by at most 17%.", "adhesion": "Works of adhesion missed our lab check, on 12 similar pairs, nearly all with Cu. Clean cells at 0 K differed from the measurements, most of which were made hot, by 99% of their size on average (10 too high).", "our_tests_of_these_stacks": "In 12 stacks, longer leads with refined k-points moved the resistance by under 4%, but by 9% through graphene. In eight, denser k-points moved the work by under 1%. The structure is far less sure. Nearly tied forms have differed twofold in resistance. In ten such joins a repeat of 1.6 to 2 times the area, with nearly the same amount, changed the resistance by a median 11% and by up to 33%. It changed the work by a median 11% and by up to 43%, except that the weakest join's doubled. Those changes include any misses of the searches. In 12 drawn at random, a search of twice the effort from another seed ended over 0.01 J/m² lower twice and higher twice, by up to 0.09 J/m² (about 4% of a typical work). ", "limits": "A join with foreign atoms is in the lowest form that was found with the conductors' faces free to rearrange, and not as a process would leave it. Leads of one conductor are aligned or twinned, so their clean join has no ordinary grain boundary and little or no resistance, whereas two conductors' has its own. The repeat is too small for wide islands. Semilocal functionals can make an oxide or a halide conduct too well."}, "layers_in_r²SCAN": {"lower Al3Zr": {"crystal": "D023", "surface_cells": 2, "principal_strains_in_the_plane_percent": [0.0, 0.0], "strain_along_the_normal_percent": 0.0}, "Cl": {"atoms": {"Cl": 9}, "atoms_per_nm2": 7.7, "range_of_their_heights_A": 1.58}, "upper Al3Zr": {"crystal": "D023", "surface_cells": 2, "principal_strains_in_the_plane_percent": [0.0, 0.0], "strain_along_the_normal_percent": 0.0, "least_angle_between_its_closest_rows_and_those_of_the_crystal_below_deg": 0, "orientation": "the lower lead's, turned by 180° about the normal"}, "the_conductor's_atoms_at_the_join_beyond_two_perfect_faces": 4}, "resistance": {"by_method": {"r²SCAN": {"specific_resistance_fOhm_m2": 7.8, "conductance_per_fOhm_m2": 0.09591, "perfect_crystal's_ballistic_conductance_per_fOhm_m2": 0.381, "percent_of_channels_reflected": 74.8, "change_in_the_resistance_on_every_other_k_point_percent": 2.6}, "PBEsol": {"specific_resistance_fOhm_m2": 7.22, "conductance_per_fOhm_m2": 0.1019, "perfect_crystal's_ballistic_conductance_per_fOhm_m2": 0.387, "percent_of_channels_reflected": 73.6, "change_in_the_resistance_on_every_other_k_point_percent": 1.4}, "LAK": {"specific_resistance_fOhm_m2": 8.3, "conductance_per_fOhm_m2": 0.09148, "perfect_crystal's_ballistic_conductance_per_fOhm_m2": 0.38, "percent_of_channels_reflected": 75.9, "change_in_the_resistance_on_every_other_k_point_percent": 2.9}}, "range_across_methods_as_percent_of_their_mean": 13.9, "what_it_adds_to_a_via_of_10_by_10_nm_in_r²SCAN_ohm": 78.0}, "adhesion": {"the weakest cut": {"work_of_separation_J_m2": {"r²SCAN": 0.34, "PBEsol": 0.49, "RPBE": 0.02}, "Cl_atoms_on_each_half": {"lower": 2, "upper": 7}, "outer_layers_of_each_relaxed_half_ending_at_its_face": {"lower": "12 Al + 4 Zr / 2 Cl", "upper": "12 Al + 4 Zr / 3 Al + 3 Cl + 1 Zr / 4 Cl"}, "work_functions_of_the_parted_faces_in_r²SCAN_eV": {"lower half": 4.44, "upper half": 4.9}}}, "other_low_forms": [{"upper_lead's_orientation": "turned by 180° about the normal from the given form's", "r²SCAN_energy_over_the_given_form_J_m2": 0.066, "the_conductor's_atoms_at_the_join_beyond_two_perfect_faces": 0, "r²SCAN_specific_resistance_fOhm_m2": 8.9}, {"upper_lead's_orientation": "turned by 180° about the normal from the given form's", "r²SCAN_energy_over_the_given_form_J_m2": 0.072, "the_conductor's_atoms_at_the_join_beyond_two_perfect_faces": 0, "r²SCAN_specific_resistance_fOhm_m2": 7.83}], "with_copper_for_comparison": {"Cu(111) | about 7.5 Cl atoms per nm² | Cu(111)": {"specific_resistance_fOhm_m2": {"r²SCAN": 3.69, "PBEsol": 2.92, "LAK": 4.34}, "work_of_separation_J_m2": {"r²SCAN": 0.26, "PBEsol": 0.26}}}, "bonds_and_charges_in_r²SCAN": {"Cl": {"its_atoms": {"Cl": {"atoms": 9, "mean_bader_charge_e": -0.83}}, "their_neighbours": {"Cl-Al": {"shortest_A": 2.23, "within_2.68_A": {"for_each_atom": 0.8, "mean_A": 2.38}}, "Cl-Cl": {"shortest_A": 3.01}, "Cl-Zr": {"shortest_A": 2.46, "within_2.96_A": {"for_each_atom": 1.3, "mean_A": 2.62}}}, "the_leads'_atoms_within_its_range_of_heights": {"Al": {"atoms": 3, "mean_bader_charge_e": 0.47}, "Zr": {"atoms": 1, "mean_bader_charge_e": 1.51}}, "the_leads'_atoms_that_it_touches_beyond_that_range": {"Zr": {"atoms": 7, "mean_bader_charge_e": 1.08}, "Al": {"atoms": 4, "mean_bader_charge_e": 0.12}}}, "the leads' deeper relaxed planes": {"lower Al3Zr": {"Zr": {"atoms": 8, "mean_bader_charge_e": 0.85}, "Al": {"atoms": 24, "mean_bader_charge_e": -0.29}}, "upper Al3Zr": {"Zr": {"atoms": 8, "mean_bader_charge_e": 0.84}, "Al": {"atoms": 24, "mean_bader_charge_e": -0.29}}}, "net_bader_charge_e_per_nm2": {"Cl": -6.4}}, "notes": ["From the bottom up, the repeat's layers of atoms around the Cl are 12 Al + 4 Zr / 9 Cl + 3 Al + 1 Zr (over 1.6 Å) / 12 Al + 4 Zr, with 2.8 and 2.7 Å between their mean heights. The plane there that the fewest bonds between the leads' atoms cross has 13% as many as in the lower crystal, counting a bond as fading from 2.92 to 3.26 Å.", "On parting, 1 Al of the leads moved by over 1 Å (up to 1.3), and the work includes whatever that rebuilding gains.", "A small or negative work, as in RPBE, is unsure, since these methods have no long-range dispersion and only r²SCAN relaxed the gap."], "structure": {"about": "The relaxed slab. Its first 32 atoms and its next 32 are perfect crystal, which the lower and the upper lead continue.", "cell_A": [[10.6865, 0.0, 0.0], [2.9968, 10.9143, 0.0], [0.0, 0.0, 39.0]], "atoms_A": [["Zr", 10.237, 3.058, 8.983], ["Zr", 11.735, 8.515, 8.983], ["Al", 5.348, 4.4, 8.929], ["Al", 6.846, 9.857, 8.929], ["Al", 1.747, 0.988, 8.924], ["Al", 3.245, 6.445, 8.924], ["Al", 2.496, 3.716, 8.924], ["Al", 3.994, 9.173, 8.924], ["Al", 7.465, 2.352, 8.924], ["Al", 8.963, 7.809, 8.924], ["Al", 8.214, 5.08, 8.924], ["Al", 9.712, 10.538, 8.924], ["Al", 9.581, 0.303, 8.919], ["Al", 11.08, 5.761, 8.919], ["Zr", 4.693, 1.646, 8.865], ["Zr", 6.191, 7.103, 8.865], ["Zr", 9.487, 6.198, 6.619], ["Zr", 7.989, 0.741, 6.619], ["Al", 4.599, 7.54, 6.564], ["Al", 3.1, 2.083, 6.564], ["Al", 11.684, 4.128, 6.559], ["Al", 13.183, 9.585, 6.559], ["Al", 12.433, 6.856, 6.559], ["Al", 10.935, 1.399, 6.559], ["Al", 6.716, 5.492, 6.559], ["Al", 5.217, 0.035, 6.559], ["Al", 7.465, 8.22, 6.559], ["Al", 5.966, 2.763, 6.559], ["Al", 8.832, 3.443, 6.555], ["Al", 10.331, 8.901, 6.555], ["Zr", 3.944, 4.786, 6.5], ["Zr", 5.442, 10.243, 6.5], ["Zr", 8.978, 6.952, 28.599], ["Zr", 7.479, 1.495, 28.599], ["Al", 4.089, 8.294, 28.654], ["Al", 2.591, 2.837, 28.654], ["Al", 5.457, 3.517, 28.659], ["Al", 6.955, 8.974, 28.659], ["Al", 6.206, 6.246, 28.659], ["Al", 4.708, 0.789, 28.659], ["Al", 11.175, 4.881, 28.659], ["Al", 12.673, 10.339, 28.659], ["Al", 11.924, 7.61, 28.659], ["Al", 10.425, 2.153, 28.659], ["Al", 8.323, 4.197, 28.664], ["Al", 9.821, 9.655, 28.664], ["Zr", 3.434, 5.54, 28.718], ["Zr", 1.936, 0.083, 28.718], ["Zr", 8.229, 10.092, 30.964], ["Zr", 6.73, 4.635, 30.964], ["Al", 0.343, 0.52, 31.019], ["Al", 1.842, 5.977, 31.019], ["Al", 4.708, 6.657, 31.024], ["Al", 3.209, 1.2, 31.024], ["Al", 5.457, 9.386, 31.024], ["Al", 3.958, 3.929, 31.024], ["Al", 10.425, 8.022, 31.024], ["Al", 8.927, 2.564, 31.024], ["Al", 11.175, 10.75, 31.024], ["Al", 9.676, 5.293, 31.024], ["Al", 7.573, 7.337, 31.028], ["Al", 6.075, 1.88, 31.028], ["Zr", 2.685, 8.68, 31.083], ["Zr", 1.186, 3.223, 31.083], ["Zr", 4.867, 4.513, 16.139], ["Zr", 6.355, 10.003, 16.257], ["Al", 10.739, 5.889, 16.252], ["Al", 9.191, 0.417, 16.091], ["Al", 7.0, 2.491, 15.847], ["Al", 8.536, 7.962, 15.83], ["Al", 7.747, 5.176, 15.798], ["Al", 9.218, 10.637, 15.803], ["Al", 2.067, 3.897, 16.238], ["Al", 3.483, 9.322, 16.121], ["Al", 2.789, 6.569, 16.12], ["Al", 1.256, 1.051, 16.2], ["Al", 4.162, 1.812, 16.162], ["Al", 5.895, 7.174, 16.0], ["Zr", 9.924, 3.155, 15.976], ["Zr", 11.405, 8.619, 15.922], ["Zr", 4.089, 7.689, 13.752], ["Zr", 2.569, 2.244, 13.786], ["Al", 9.889, 9.019, 13.583], ["Al", 8.414, 3.563, 13.6], ["Al", 6.243, 5.603, 13.577], ["Al", 4.718, 0.164, 13.63], ["Al", 6.995, 8.362, 13.615], ["Al", 5.48, 2.89, 13.636], ["Al", 12.01, 6.969, 13.7], ["Al", 10.502, 1.502, 13.715], ["Al", 12.743, 9.713, 13.671], ["Al", 11.268, 4.266, 13.732], ["Al", 3.42, 4.945, 13.691], ["Al", 4.915, 10.393, 13.74], ["Zr", 9.226, 6.266, 13.566], ["Zr", 7.703, 0.821, 13.562], ["Zr", 3.317, 10.833, 11.391], ["Zr", 1.807, 5.369, 11.39], ["Al", 6.085, 1.264, 11.295], ["Al", 7.591, 6.718, 11.286], ["Al", 5.497, 8.761, 11.288], ["Al", 3.995, 3.302, 11.291], ["Al", 3.248, 0.574, 11.292], ["Al", 4.748, 6.032, 11.28], ["Al", 11.237, 10.119, 11.285], ["Al", 9.739, 4.661, 11.286], ["Al", 8.993, 1.932, 11.287], ["Al", 10.489, 7.393, 11.287], ["Al", 2.665, 8.075, 11.282], ["Al", 1.175, 2.611, 11.29], ["Zr", 8.455, 9.416, 11.197], ["Zr", 6.964, 3.955, 11.201], ["Zr", 3.548, 8.431, 21.455], ["Zr", 2.09, 2.983, 21.346], ["Al", 9.416, 9.744, 21.546], ["Al", 7.996, 4.277, 21.552], ["Al", 10.748, 5.033, 21.391], ["Al", 12.161, 10.446, 21.471], ["Al", 11.38, 7.828, 21.603], ["Al", 9.997, 2.308, 21.4], ["Al", 5.76, 6.421, 21.775], ["Al", 4.274, 0.953, 21.653], ["Al", 6.462, 9.077, 21.713], ["Al", 5.014, 3.607, 21.647], ["Al", 3.139, 5.615, 21.522], ["Al", 1.595, 0.205, 21.47], ["Zr", 8.645, 7.027, 21.63], ["Zr", 7.147, 1.569, 21.619], ["Zr", 10.507, 0.648, 23.796], ["Zr", 12.018, 6.118, 23.803], ["Al", 5.591, 2.012, 23.951], ["Al", 7.121, 7.462, 23.987], ["Al", 9.963, 8.141, 23.934], ["Al", 8.498, 2.682, 23.89], ["Al", 10.717, 10.872, 23.922], ["Al", 9.245, 5.401, 23.892], ["Al", 4.979, 9.497, 23.968], ["Al", 3.492, 4.034, 23.938], ["Al", 2.735, 1.341, 23.926], ["Al", 4.232, 6.779, 23.983], ["Al", 12.854, 8.822, 23.922], ["Al", 11.334, 3.361, 23.827], ["Zr", 7.928, 10.177, 24.02], ["Zr", 6.457, 4.706, 24.024], ["Zr", 9.745, 3.806, 26.196], ["Zr", 11.237, 9.267, 26.216], ["Al", 4.837, 5.152, 26.292], ["Al", 6.325, 10.613, 26.289], ["Al", 6.225, 0.376, 26.293], ["Al", 7.737, 5.828, 26.294], ["Al", 6.983, 3.087, 26.286], ["Al", 8.473, 8.559, 26.304], ["Al", 1.238, 1.741, 26.281], ["Al", 2.737, 7.192, 26.303], ["Al", 1.992, 4.466, 26.279], ["Al", 3.488, 9.93, 26.298], ["Al", 9.097, 1.052, 26.295], ["Al", 10.599, 6.503, 26.301], ["Zr", 4.195, 2.394, 26.362], ["Zr", 5.701, 7.851, 26.39], ["Cl", 10.947, 8.864, 18.505], ["Cl", 2.826, 6.843, 19.475], ["Al", 2.205, 2.1, 18.511], ["Cl", 9.288, 3.432, 18.477], ["Zr", 5.07, 2.169, 19.024], ["Al", 10.444, 6.749, 19.008], ["Al", 11.367, 4.252, 18.811], ["Cl", 3.001, 10.233, 19.572], ["Cl", 5.521, 4.639, 18.634], ["Cl", 7.333, 1.214, 19.04], ["Cl", 8.215, 6.922, 18.987], ["Cl", 7.481, 10.518, 18.696], ["Cl", 5.257, 8.374, 17.997]]}, "run_times": ["r²SCAN relaxation of a bulk crystal, in our DFT code (8 atoms): 35 s on 16 vCPUs (AMD EPYC).", "r²SCAN relaxation of the bulk crystals on their common plane lattice, in our DFT code (8 atoms): 166 s on 16 vCPUs (Intel Xeon).", "search for the stack's forms with the learned potentials PET-MAD-XS and PET-MAD, 10 runs (169 to 173 atoms): 1,397 to 3,720 s each on 16 vCPUs (AMD EPYC, Intel Xeon).", "r²SCAN relaxation of the stack, in our DFT code, 12 runs (169 to 173 atoms): 24 to 37 s each on one H100.", "r²SCAN single point of a strained bulk crystal, in our DFT code (8 atoms): 472 s on 16 vCPUs (Intel Xeon).", "r²SCAN single point, in our DFT code, 3 runs (169 to 173 atoms): 46 to 51 s each on one H100.", "search for the weakest cut with the learned potentials PET-MAD-XS and PET-MAD, 2 runs (173 atoms): 432 to 492 s each on 16 vCPUs (Intel Xeon).", "r²SCAN relaxation of one of the parted halves, in our DFT code, 12 runs (82 to 91 atoms): 72 to 793 s each on 16 vCPUs (AMD EPYC, Intel Xeon, Intel Xeon 6975P-C).", "r²SCAN single point, in our DFT code, 2 runs (82 to 91 atoms): 609 to 1,825 s each on 16 vCPUs (AMD EPYC, Intel Xeon Platinum 8259CL).", "PBEsol relaxation of a bulk crystal, in our DFT code (8 atoms): 45 s on 16 vCPUs (AMD EPYC).", "PBEsol single point, in our DFT code, 2 runs (82 to 91 atoms): 249 to 540 s each on 16 vCPUs (AMD EPYC, Intel Xeon).", "RPBE relaxation of a bulk crystal, in our DFT code (8 atoms): 52 s on 16 vCPUs (Intel Xeon).", "RPBE single point, in our DFT code, 2 runs (82 to 91 atoms): 808 to 1,302 s each on 16 vCPUs (Intel Xeon, Intel Xeon Platinum 8259CL).", "PBEsol single point, in our DFT code (173 atoms): 29 s on one H100.", "RPBE single point, in our DFT code (173 atoms): 35 s on one H100.", "r²SCAN transmission in our DFT code, 3 runs (297 to 301 atoms): 94 to 97 s each on one H100.", "PBEsol transmission in our DFT code (301 atoms): 104 s on one H100.", "LAK transmission in our DFT code (301 atoms): 213 s on one H100."]}